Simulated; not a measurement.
{"formula": "Hf4CoNi3", "space_group": "Pmm2", "property": "plasma frequency and Fermi velocity", "method": {"name": "r²SCAN", "program": "The DFT code and BoltzTraP2 26.3.1", "known_error": "In our tests on 28 metals, its plasma frequencies missed the measured ones by 13% in the median and were mostly too high, most of all in the magnets Fe and FeSn, at 1.7 and 2.6 times the measured."}, "notes": ["BoltzTraP2 interpolated the bands from 2527 irreducible k-points. The sums over the Fermi surface are at 300 K, without spin–orbit coupling. The plasma frequency is Drude's, unscreened. All electrons are taken to have one mean free path λ, which isn't calculated. Correlations that make electrons heavier are left out.", "These are the figures of the magnetic order that is given, and can change much with that order.", "The remaining notes are on the crystal's structure and ground state.", "r²SCAN puts the magnetic metals Cr, Fe and Co too low in energy beside many of their compounds, so one that has been made can seem unstable, most of all where that element is among its competing phases.", "r²SCAN can give a metal moments that are too large, or that the real one lacks, and can choose the wrong order."], "values": {"plasma_frequency_eV": 3.0, "rms_fermi_velocity_1e5_m_per_s": 2.85, "resistivity_times_mean_free_path_1e-16_ohm_m2": 17.0, "lowest_plasma_frequency_eV": 2.83, "highest_plasma_frequency_eV": 3.22, "resistivity_times_mean_free_path_along_best_axis_1e-16_ohm_m2": 14.9, "resistivity_times_mean_free_path_along_worst_axis_1e-16_ohm_m2": 18.4}, "structure": {"cell": {"a": 3.191, "b": 4.086, "c": 9.757}, "sites": [["Hf", "1a", 0, 0, 0], ["Hf", "1b", 0, 0.5, 0.2838], ["Hf", "1c", 0.5, 0, 0.5066], ["Hf", "1d", 0.5, 0.5, 0.7836], ["Co", "1a", 0, 0, 0.7299], ["Ni", "1b", 0, 0.5, 0.5574], ["Ni", "1c", 0.5, 0, 0.2267], ["Ni", "1d", 0.5, 0.5, 0.0624]], "relaxed_in": "r²SCAN", "starting_structure": "a calculated one from the Alexandria database"}, "ground_state": {"method": "r²SCAN", "program": "dft", "energy_above_hull_meV_per_atom": 30, "magnetic_order": "antiferromagnetic"}, "notes_on_the_results": {"notes": ["The plasma frequency is 3.22 eV along a, 2.93 along b and 2.83 along c, with a root mean square of 3.00. On their own k-mesh, these sums have 0.68 states per eV and atom at the Fermi level.", "The resistivity times λ is 14.9 × 10⁻¹⁶ Ω m² along a, 18.3 along c and 18.4 along b, with a harmonic mean of 17.0."]}, "run_times": {"this_property": ["r²SCAN single point with band energies, 18 runs (16 atoms, 360 k-points, spin-polarised): from 1.9 min (bands at 60 k-points) to 4.8 min (bands at 361 k-points) on 16 vCPUs (AMD EPYC), summing to 59 min.", "BoltzTraP2, band interpolation and Boltzmann transport, 5 runs (16 atoms, 22 bands): from 4 s (60 irreducible k-points) to 47 s (2,527 irreducible k-points) on 4 vCPUs (AMD EPYC), summing to 73 s.", "Together these used 16 vCPU-hours."]}}